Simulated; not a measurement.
{"material": "amorphous SiO₂/largely crystalline HfO₂ with an oxide layer of 75% Mg and 25% La", "family": "dipole layers between amorphous silica and largely crystalline hafnia", "design": {"dopant": "La", "codopant": "Mg", "share": 75}, "added_cations_1e14_per_cm2": {"La": 1.81, "Mg": 5.44}, "method": "Learned potentials made this structure. NEP89 quenched the two films, and PET-MAD relaxed them, and then, with every mass set to 25 u, melted the middle of the stack at 5000 K, held it at 3200 K for 4.5 ps, cooled it to 1400 K in 9 ps and then to 100 K, and relaxed it. r²SCAN at 500 eV (PAW, Γ point, dipole correction) then relaxed it for up to 12 steps, towards 0.12 eV/Å. Atoms tagged 0 stayed where the potentials put them, and those tagged 2 moved as one body. The undoped stacks' and crystalline oxides' values were calculated beforehand in the DFT code, with the same PAW files. A threshold shift is the vacuum step of a blank, which is the same stack with a layer of HfO₂, less this stack's.", "check_against_measurements": "This method missed its check: for six elements, differences between mean shifts were 0.32 V off, where 0.25 was allowed and predicting no change gives 0.44. That supports a large change's direction, and not its size. The other quantities are unchecked.", "limits": "There is no silicon channel, gate metal or fixed charge, and the layer was put at the interface by hand. The potentials have no explicit long-range electrostatics. PET-MAD's energies favour large dipoles more than r²SCAN's do, so it probably exaggerates differences between layers. The slab's free faces can set its gap. The melt's height is fixed by an assumed volume for each oxide, which the added thickness mostly repeats.", "note": "This is one small glass. Its step scatters from glass to glass by 0.6 to 1.2 V, depending on the layer, so only the mean of many is a prediction. A state's shares are as the DFT code divides it among the atoms, and another division would give other shares.", "zero_of_the_shifts": "The blank only adds HfO₂ to HfO₂, which should shift nothing, yet its vacuum step lies 0.26 ± 0.05 V from that of the stack with no layer, for an unknown cause. So the zero of these shifts is unsure by about that much, and those from the blank were mostly more negative than the measured ones.", "threshold_shift_of_all_cells_V": {"mean": -0.414, "standard_error": 0.083, "cells": 127, "mean_from_the_stack_with_no_layer": -0.152}, "r2SCAN": {"vacuum_step_hafnia_less_silica_eV": -1.232, "slab_gap_eV": 4.107, "highest_filled_state_shares": {"Si": 0.01, "O": 0.94, "Hf": 0.03, "Mg": 0.02, "La": 0.0}, "lowest_empty_state_shares": {"Si": 0.0, "O": 0.4, "Hf": 0.6, "Mg": 0.0, "La": 0.0}, "threshold_shift_V": -0.276, "largest_force_left_eV_per_angstrom": 0.779, "dopants": {"La": {"effective_coordination_number": 4.39, "oxygen_bond_angstrom": 2.392, "share_of_its_oxygens_on_Si": 0.55, "share_of_its_oxygens_on_Hf": 0.64}, "Mg": {"effective_coordination_number": 4.44, "oxygen_bond_angstrom": 2.02, "share_of_its_oxygens_on_Si": 0.27, "share_of_its_oxygens_on_Hf": 0.73}}, "Si_O_Si_bridges": 39, "oxygens_on_one_Si": 18, "O_O_bonds": 0}, "structure_from_the_learned_potentials": {"cell_angstrom": [10.5, 10.5, 29.0], "elements": "Si O O O O O O Si O Si O O Si O Si Si O O O O O O O Si O Si Si Si O Si O O Si O Si O O O Si Si O O O O O O Si Si O O O O O O Si Si O O O O O Si Si O O O O Si O Si O Si O Hf Hf O Hf Hf Hf O O Hf Hf O O Hf Hf O Hf O O O O O O O Hf O Hf Hf O O O Hf O O O O O O Hf O O Hf O O O Hf O O O Hf O O O Hf O Hf O O O O O O O Hf Hf O Hf Hf O O O O O O O O Mg La Mg O O O O Mg Mg O Mg Mg La", "tags": "00010101010100010110011010101001110000010110100111100011001011001011111012222121222122121121212221111221221122111111122222211221112121211221211111111111111111111", "positions_angstrom": [[4.192, 7.309, 6.558], [10.113, 2.678, 7.234], [5.676, 0.878, 5.436], [9.581, 4.571, 17.469], [7.445, 2.252, 6.941], [4.4, 5.877, 12.622], [2.158, 2.069, 6.712], [6.353, 8.885, 11.855], [2.629, 6.923, 6.33], [9.928, 5.052, 15.836], [1.363, 6.406, 8.658], [2.779, 4.371, 11.066], [7.486, 5.762, 8.892], [6.693, 7.176, 8.779], [5.198, 10.013, 6.255], [9.258, 0.202, 9.706], [8.448, 8.192, 6.691], [7.95, 5.67, 10.448], [10.213, 7.334, 10.581], [10.499, 6.681, 6.291], [5.989, 3.708, 5.568], [1.678, 2.102, 11.412], [1.713, 8.783, 9.228], [3.377, 1.341, 7.508], [2.336, 6.927, 11.073], [1.363, 6.176, 7.031], [9.719, 0.218, 12.801], [5.959, 2.256, 6.318], [5.789, 8.647, 13.38], [1.162, 3.162, 7.394], [6.44, 9.789, 7.276], [2.79, 4.557, 17.648], [1.254, 7.383, 9.937], [0.31, 0.34, 9.208], [8.837, 1.728, 7.538], [5.156, 6.067, 6.198], [8.263, 9.516, 9.094], [6.666, 4.734, 7.938], [5.213, 7.354, 9.396], [8.846, 6.765, 11.315], [4.788, 8.552, 5.652], [7.321, 2.57, 16.264], [4.619, 5.974, 10.029], [4.737, 2.256, 7.418], [2.247, 10.185, 11.163], [1.644, 3.34, 8.949], [6.424, 5.077, 6.344], [5.932, 2.299, 15.413], [6.172, 0.898, 14.623], [9.203, 1.71, 13.197], [3.468, 1.015, 13.119], [8.926, 6.031, 8.209], [8.643, 1.626, 9.146], [3.774, 10.405, 6.924], [2.119, 0.828, 12.311], [2.38, 5.66, 16.415], [4.245, 7.67, 8.155], [7.83, 5.786, 5.843], [5.352, 8.384, 10.643], [1.404, 4.589, 6.707], [9.134, 6.058, 12.753], [1.813, 10.364, 9.622], [8.938, 6.659, 6.698], [8.978, 0.225, 6.926], [7.3, 3.672, 12.292], [2.813, 1.052, 9.005], [0.04, 3.995, 11.2], [1.474, 3.495, 10.604], [9.377, 6.539, 15.564], [3.534, 5.799, 11.26], [6.614, 10.441, 11.63], [8.029, 9.513, 7.484], [5.557, 3.351, 14.273], [9.512, 1.595, 23.138], [4.264, 9.428, 22.036], [0.765, 7.989, 23.561], [6.013, 1.593, 23.138], [9.173, 3.743, 12.737], [9.512, 6.844, 23.136], [6.028, 9.944, 17.777], [2.514, 8.311, 21.744], [7.762, 9.431, 22.04], [2.513, 6.841, 23.134], [2.851, 2.023, 18.633], [0.76, 5.548, 23.503], [0.763, 4.177, 22.035], [7.758, 8.801, 17.967], [7.758, 5.551, 23.51], [2.44, 5.791, 19.384], [0.796, 6.903, 19.707], [7.764, 2.743, 23.564], [9.416, 10.432, 11.261], [6.013, 3.063, 21.748], [4.32, 8.781, 15.97], [7.764, 7.992, 23.564], [4.262, 7.989, 23.562], [7.761, 4.181, 22.038], [0.79, 9.494, 19.836], [8.214, 7.522, 14.29], [4.387, 3.144, 18.105], [6.322, 7.415, 18.399], [2.513, 3.061, 21.743], [4.261, 2.74, 23.562], [4.527, 8.647, 18.033], [7.758, 0.302, 23.512], [9.501, 0.342, 21.553], [1.053, 4.998, 15.767], [2.584, 9.487, 17.914], [0.765, 2.739, 23.562], [2.508, 0.337, 21.552], [9.682, 5.713, 19.397], [5.905, 4.615, 17.837], [4.284, 9.837, 19.832], [0.635, 2.737, 18.268], [0.762, 4.364, 19.738], [6.654, 6.382, 14.376], [7.652, 8.777, 15.889], [0.763, 9.427, 22.036], [9.512, 8.316, 21.749], [6.008, 0.34, 21.552], [0.76, 0.298, 23.505], [4.263, 4.178, 22.035], [2.51, 5.587, 21.551], [0.726, 1.468, 19.718], [6.089, 2.227, 18.929], [6.013, 6.841, 23.137], [6.007, 5.59, 21.55], [5.806, 5.786, 19.426], [1.879, 6.822, 17.492], [7.756, 9.74, 19.86], [4.263, 0.298, 23.508], [9.391, 4.023, 14.729], [6.014, 8.314, 21.749], [0.768, 1.74, 16.634], [9.5, 5.591, 21.551], [7.583, 3.27, 18.08], [2.382, 0.284, 19.498], [9.512, 3.065, 21.749], [2.513, 1.592, 23.135], [0.562, 8.448, 18.04], [4.262, 5.547, 23.507], [4.677, 2.195, 16.438], [9.22, 7.33, 18.325], [7.78, 4.784, 19.73], [4.208, 4.454, 19.901], [4.048, 6.988, 19.265], [9.125, 2.15, 18.572], [9.498, 9.887, 17.875], [4.727, 7.05, 14.28], [9.662, 0.447, 15.786], [6.083, 0.365, 19.586], [3.529, 6.094, 15.467], [0.834, 0.318, 13.227], [9.13, 9.546, 13.753], [0.707, 9.152, 16.123], [9.528, 0.405, 19.604], [2.539, 9.584, 15.899], [7.772, 7.941, 11.831], [6.086, 4.892, 13.263], [5.941, 9.606, 15.19], [5.61, 1.73, 12.443]]}, "structure_after_r2SCAN": {"cell_angstrom": [10.5, 10.5, 29.0], "elements": "Si O O O O O O Si O Si O O Si O Si Si O O O O O O O Si O Si Si Si O Si O O Si O Si O O O Si Si O O O O O O Si Si O O O O O O Si Si O O O O O Si Si O O O O Si O Si O Si O Hf Hf O Hf Hf Hf O O Hf Hf O O Hf Hf O Hf O O O O O O O Hf O Hf Hf O O O Hf O O O O O O Hf O O Hf O O O Hf O O O Hf O O O Hf O Hf O O O O O O O Hf Hf O Hf Hf O O O O O O O O Mg La Mg O O O O Mg Mg O Mg Mg La", "tags": "00010101010100010110011010101001110000010110100111100011001011001011111012222121222122121121212221111221221122111111122222211221112121211221211111111111111111111", "positions_angstrom": [[4.192, 7.309, 6.558], [10.113, 2.678, 7.234], [5.676, 0.878, 5.436], [9.735, 5.018, 17.159], [7.445, 2.252, 6.941], [4.295, 6.133, 12.596], [2.158, 2.069, 6.712], [6.371, 9.044, 11.7], [2.629, 6.923, 6.33], [9.966, 5.409, 15.514], [1.363, 6.406, 8.658], [2.715, 4.544, 11.029], [7.486, 5.762, 8.892], [6.693, 7.176, 8.779], [5.198, 10.013, 6.255], [9.251, 0.211, 9.678], [8.448, 8.192, 6.691], [7.971, 5.704, 10.435], [10.192, 7.461, 10.462], [10.499, 6.681, 6.291], [5.989, 3.708, 5.568], [2.023, 2.222, 11.482], [1.731, 8.843, 9.137], [3.377, 1.341, 7.508], [2.302, 7.09, 11.025], [1.363, 6.176, 7.031], [9.532, 0.419, 12.735], [5.959, 2.256, 6.318], [5.893, 8.832, 13.243], [1.162, 3.162, 7.394], [6.44, 9.789, 7.276], [2.489, 4.858, 17.368], [1.238, 7.468, 9.863], [0.301, 0.377, 9.199], [8.837, 1.728, 7.538], [5.156, 6.067, 6.198], [8.263, 9.516, 9.094], [6.666, 4.734, 7.938], [5.213, 7.354, 9.396], [8.849, 6.887, 11.212], [4.788, 8.552, 5.652], [7.145, 2.968, 15.915], [4.611, 5.998, 10.044], [4.737, 2.256, 7.418], [2.115, 10.231, 11.188], [1.644, 3.34, 8.949], [6.424, 5.077, 6.344], [5.759, 2.571, 15.133], [6.076, 1.184, 14.348], [9.007, 1.916, 13.08], [3.225, 0.712, 13.416], [8.926, 6.031, 8.209], [8.643, 1.626, 9.146], [3.774, 10.405, 6.924], [2.031, 0.852, 12.37], [2.304, 6.005, 16.101], [4.245, 7.67, 8.155], [7.83, 5.786, 5.843], [5.338, 8.459, 10.571], [1.404, 4.589, 6.707], [9.149, 6.163, 12.617], [1.795, 10.393, 9.612], [8.938, 6.659, 6.698], [8.978, 0.225, 6.926], [7.168, 3.816, 12.161], [2.813, 1.052, 9.005], [0.037, 3.881, 11.164], [1.517, 3.523, 10.605], [9.361, 6.87, 15.277], [3.468, 5.957, 11.244], [6.553, 10.605, 11.427], [8.029, 9.513, 7.484], [5.267, 3.524, 13.946], [9.423, 2.096, 22.75], [4.175, 9.929, 21.648], [0.677, 8.49, 23.173], [5.924, 2.094, 22.75], [9.055, 3.952, 12.598], [9.423, 7.345, 22.748], [5.939, 10.376, 17.355], [2.425, 8.813, 21.356], [7.673, 9.932, 21.652], [2.425, 7.342, 22.746], [2.832, 2.494, 18.403], [0.671, 6.05, 23.115], [0.674, 4.679, 21.647], [7.696, 9.224, 17.648], [7.669, 6.052, 23.122], [2.323, 6.259, 19.032], [0.729, 7.372, 19.354], [7.675, 3.244, 23.176], [9.344, 10.513, 11.227], [5.925, 3.565, 21.36], [4.221, 9.082, 15.603], [7.676, 8.493, 23.176], [4.174, 8.49, 23.174], [7.673, 4.682, 21.65], [0.694, 9.967, 19.422], [8.074, 7.796, 14.108], [4.305, 3.604, 17.753], [6.258, 7.9, 18.184], [2.424, 3.562, 21.355], [4.172, 3.241, 23.174], [4.419, 9.082, 17.648], [7.669, 0.803, 23.124], [9.412, 0.843, 21.165], [1.071, 5.44, 15.226], [2.539, 9.968, 17.517], [0.677, 3.241, 23.174], [2.42, 0.838, 21.164], [9.624, 6.205, 19.017], [5.819, 5.053, 17.448], [4.201, 10.284, 19.466], [0.711, 3.277, 17.926], [0.677, 4.832, 19.45], [6.617, 6.522, 14.203], [7.442, 8.923, 15.666], [0.675, 9.929, 21.648], [9.423, 8.817, 21.36], [5.92, 0.842, 21.164], [0.671, 0.8, 23.117], [4.174, 4.68, 21.647], [2.421, 6.088, 21.163], [0.644, 1.944, 19.315], [6.02, 2.684, 18.573], [5.924, 7.342, 22.749], [5.918, 6.091, 21.162], [5.723, 6.227, 19.041], [1.741, 7.211, 17.083], [7.678, 10.246, 19.488], [4.175, 0.799, 23.12], [9.366, 4.227, 14.58], [5.925, 8.815, 21.361], [0.879, 2.306, 16.271], [9.412, 6.092, 21.163], [7.5, 3.696, 17.728], [2.299, 0.72, 19.119], [9.424, 3.566, 21.36], [2.424, 2.093, 22.747], [0.526, 8.962, 17.538], [4.174, 6.048, 23.119], [4.532, 2.479, 16.18], [9.162, 7.796, 17.948], [7.709, 5.212, 19.331], [4.12, 4.913, 19.516], [3.947, 7.405, 18.818], [9.1, 2.576, 17.987], [9.406, 10.347, 17.448], [4.737, 7.334, 14.224], [9.636, 1.208, 15.557], [5.98, 0.8, 19.187], [3.704, 6.26, 15.443], [0.623, 0.588, 13.149], [8.912, 9.808, 13.692], [0.737, 9.728, 15.743], [9.472, 0.875, 19.193], [2.57, 10.256, 15.265], [7.788, 8.085, 11.676], [5.952, 5.098, 13.11], [5.892, 9.912, 14.986], [5.514, 1.922, 12.196]]}, "run_times": ["melt and quench of 2 cells with the learned potential PET-MAD, 64 runs (161 atoms): 1,964 to 5,217 s each on 4 vCPUs (AMD EPYC, Intel Xeon).", "r²SCAN relaxation, 127 runs (161 atoms): 102 to 968 s each on 16 vCPUs (AMD EPYC, Intel Xeon).", "HSE06 single point, 4 runs (161 atoms): 380 to 702 s each on 16 vCPUs (AMD EPYC, Intel Xeon)."]}